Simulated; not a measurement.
{"formula": "Tm3Ir4Ge13", "space_group": "Pm-3n", "property": "electric field gradients and quadrupole couplings", "method": {"name": "r²SCAN", "program": "our DFT code", "known_error": "These runs use's own PAW data, which differ from the ground state's."}, "notes": ["The gradients are for atoms at rest. Vzz is the tensor's principal value of largest size. A coupling is the size of eQVzz/h, for the isotope's tabulated quadrupole moment Q (Stone, IAEA, INDC(NDS)-0833, 2021). A site's number counts its element's sites in the structure's order.", "Spin–orbit coupling is left out, which can move the gradients at and beside Ir. In our tests it moved some heavy elements' by next to nothing, and Bi's in Bi₂Se₃ by over half.", "In our tests on five metals of lanthanides with 4f in the core, each relaxed in both codes, our DFT code's and VASP's gradients at atoms other than the lanthanide and Pt differed by up to a quarter, and small ones and their asymmetries by more.", "Any hyperfine field from the 4f moments of Tm is left out.", "The remaining notes are on the crystal's structure and ground state.", "Tm is calculated as trivalent, with its 4f electrons held in the core, so their moment and levels are left out. Its PAW file is pslibrary's, regenerated with an added f projector that was set by agreement with VASP.", "The ground state's values with spin–orbit coupling are our DFT code's without it, plus the changes that VASP finds in r²SCAN, since our DFT code can't add it with our PAW files that hold 4f electrons in the core."], "values": {"sites": {"Tm": {"Vzz_1e21_V_per_m2": null}, "Ir": {"Vzz_1e21_V_per_m2": 4.36, "asymmetry": 0.0, "Vzz_axis": "along ⟨111⟩", "isotope": "191Ir", "quadrupole_coupling_size_MHz": 85.9, "highest_NQR_line_MHz": 43.0}, "Ge1": {"Vzz_1e21_V_per_m2": 0.0}, "Ge2": {"Vzz_1e21_V_per_m2": 14.5, "asymmetry": 0.7, "isotope": "73Ge", "quadrupole_coupling_size_MHz": 68.6, "highest_NQR_line_MHz": 11.0}}}, "structure": {"cell": {"a": 8.937}, "sites": [["Tm", "6c", 0.25, 0, 0.5], ["Ir", "8e", 0.25, 0.25, 0.25], ["Ge", "2a", 0, 0, 0], ["Ge", "24k", 0, 0.1439, 0.3077]], "relaxed_in": "r²SCAN", "starting_structure": "a calculated one from the Materials Project"}, "ground_state": {"method": "r²SCAN", "program": "our DFT code", "energy_above_hull_meV_per_atom": 68, "magnetic_order_without_4f_moments": "none"}, "notes_on_the_results": {"notes": ["In 10²¹ V/m², Vzz comes out as +15.7 (asymmetry 0.00) at Tm. That isn't given as a value, since the 4f electrons are frozen as a round shell, which leaves out their own gradient.", "Among the atoms of Ir, Vzz lies along 4 different directions.", "By Löwdin's projections in our DFT code, Ir's d orbitals hold 8.05 electrons, and dxy + dx²−y² − (dxz + dyz)/2 − dz² is +0.09, with z along the axis of Vzz. These counts move charge from anions to cations, so they compare only between sites with like neighbours, and to about 0.03 electron. A positive imbalance makes Vzz more positive, but uneven p orbitals, which aren't counted, often outweigh it.", "The gradient at Ir is less sure than the known error says.", "At Ge2, a coarser mesh of k-points may change the gradient by up to a quarter, or by 0.04 × 10²¹ V/m² where it is small."]}, "run_times": {"this_property": ["Our DFT code, r²SCAN single point with electric field gradients (40 atoms, 128 k-points): 2.5 min on 4 vCPUs (Intel Xeon).", "Our DFT code, r²SCAN single point with electric field gradients on a coarser k-mesh as a check (40 atoms, 5×5×5 k-mesh): 2.2 min on 4 vCPUs (Intel Xeon).", "Our DFT code, r²SCAN single point (40 atoms, 128 k-points): 44 s on 16 vCPUs (Intel Xeon).", "Together these used 31 vCPU-minutes."]}}